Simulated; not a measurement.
{"formula": "Ce2AsTe3", "space_group": "P-4m2", "property": "magnetic ground state among collinear orders", "method": {"name": "r²SCAN+rVV10", "program": "dft", "known_error": "On compounds of Ce, Yb and the actinides in our tests, it told rightly whether a magnet has a net moment or is an antiferromagnet in 29 of 41, and gave moments to 30 of 43 that have no magnetic order. Its competing phases and elements may have used any of our builds. Put on one zero, their energies agreed within 0.13 meV per atom in nine of ten, but about one magnetic run in fifty ended in another state."}, "notes": ["The moments are spins alone, and a site's is that within a sphere whose radius is about 0.4 of its atom's shortest bond.", "The values with spin–orbit coupling rest on a further run, with no atom moved and the spins started along c. All the others leave it out. A small change in Ce's spin doesn't show that the coupling matters little.", "r²SCAN leaves the 4f electron of trivalent Ce at the Fermi level, which can make an insulator a metal. A partly filled 4f shell has several states in r²SCAN, and a calculation can end in one that is up to 0.1 eV per atom above the lowest.", "r²SCAN+rVV10 can give a metal moments that are too large, or that the real one lacks, and can choose the wrong order.", "The moment on Ce is the spin alone, without the orbital moment, which opposes the spin and is usually larger."], "caution": "Some of these results are doubtful; see the notes after them.", "values": {"magnetic_order": "antiferromagnetic", "kind_of_order_is_decided_in_this_method": false, "net_moment_μB_per_formula_unit": 0.0, "site_moments_μB": {"Ce": [0.95, -0.95]}, "with_spin_orbit": {"sizes_of_spin_moments_μB": {"Ce": 0.95}}, "without_it_on_the_same_k_points": {"sizes_of_spin_moments_μB": {"Ce": 0.96}}, "list_of_orders": [{"order": "the ground state's order (spins opposed in all of the Ce–Ce pairs at 4.33 Å, half at 5.29 Å, half at 5.76 Å and none at 6.13 Å)", "energy_meV_per_magnetic_atom": -72}, {"order": "spins opposed in half of the Ce–Ce pairs at 4.33 Å, half at 5.29 Å, half at 5.76 Å and all at 6.13 Å", "energy_meV_per_magnetic_atom": -66}, {"order": "parallel spins", "energy_meV_per_magnetic_atom": 0}, {"order": "spins opposed in none of the Ce–Ce pairs at 4.33 Å, none at 5.29 Å, all at 5.76 Å and none at 6.13 Å", "energy_meV_per_magnetic_atom": 0.1}]}, "structure": {"cell": {"a": 4.336, "c": 9.194}, "sites": [["Ce", "2g", 0, 0.5, 0.2658], ["As", "1a", 0, 0, 0], ["Te", "1b", 0.5, 0.5, 0], ["Te", "2g", 0, 0.5, 0.6297]], "relaxed_in": "r²SCAN+rVV10", "starting_structure": "a calculated one from the Alexandria database"}, "ground_state": {"method": "r²SCAN+rVV10", "program": "dft", "energy_above_hull_meV_per_atom": 2}, "notes_on_the_results": {"notes": ["By their coarse meshes of k-points, the list's energies can be several meV off.", "The magnetic order is undecided, since the states that were compared may fill their orbitals differently. The values are for the one that ends lowest. Spins are opposed in all of the Ce–Ce pairs at 4.34 Å and in half at 5.29 Å. The spins form alternating (110) layers, 3.1 Å apart. The pairs that Te bridges at over 140° are Ce–Te–Ce at 6.13 Å (145°), all parallel.", "This is the lowest state found from eight collinear starts. The list's distances and energies, per Ce, are from rougher runs with fewer k-points, on the structure relaxed from parallel spins. With the two compared states relaxed and with the full k-points, this state lies 61 meV per Ce below parallel spins. The list leaves out further states, from +23 up.", "In our runs on such 4f spins, the parallel order and the best opposed one mostly lie within a few meV, so a difference this large probably comes from another filling of the 4f orbitals. So the order is in doubt.", "In its magnetic order, a distortion strains the crystal by up to 0.3%, which is averaged out in the structure that is given."]}}